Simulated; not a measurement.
{"material": "A free film of monoclinic (P2₁/c) Hf0.5Zr0.5O2 with (111) faces, 2 layers of cations thick, at its crystal's own lattice, bare", "series": ["A free film of monoclinic (P2₁/c) Hf0.5Zr0.5O2 with (111) faces, at its crystal's own lattice, bare. What changes is the thickness.", "A free film of a compound in the phase monoclinic (P2₁/c) with (111) faces, 2 layers of cations thick, at its crystal's own lattice, bare. What changes is the compound.", "A free film of Hf0.5Zr0.5O2 with faces that come from the fluorite cube's {111}, 2 layers of cations thick, at its crystal's own lattice, bare. What changes is the phase and its face.", "A free film of monoclinic (P2₁/c) Hf0.5Zr0.5O2 with (111) faces, 2 layers of cations thick, bare. What changes is the strain.", "A free film of monoclinic (P2₁/c) Hf0.5Zr0.5O2 with (111) faces, 2 layers of cations thick, at its crystal's own lattice, with both faces ended alike. What changes is the ending."], "method": "Plane-wave PAW DFT in VASP 6.6.1, with static nuclei and a 600 eV cutoff, on a neutral periodic film of Zr4Hf4O16 with 14 Å of vacuum and a dipole correction. It was cut from the crystal's r²SCAN+rVV10 structure (indexed on a cell of 5.107, 5.209 and 5.268 Å at 90.0°, 99.2° and 90.0°), with a face of 7.295 × 7.409 Å at 115.0°. Hf and Zr fill alternate planes, which cross the film. Energies are on a 1×2 k-mesh that is shifted off Γ. Levels are on a 2×2 one with Γ, which can miss a band's edge, and so are HSE06's energies, as differences from r²SCAN+rVV10's. One-shot HSE06 is HSE06's energy and levels on r²SCAN+rVV10's orbitals, without self-consistency. There is no vibrational energy, substrate or electrode. The learned potential PET-MAD, with an electrostatic term of ours, relaxed 554 arrangements of a face on 1 cut between the layers of cations, with the inside held, and then 10 whole films. With its steps, r²SCAN+rVV10 relaxed 1 structure. No larger cell was searched, and no other phase unless the film fell into it. Every atom was free, with no symmetry. The other functionals' values are single points on that structure and on its crystal's. By our own marks, a film keeps its phase if at most a twentieth of its middle layers' bonds break, as few are new, and as vectors they lie within 0.42 Å of the crystal's on average. A bond that moves by over 1.2 Å counts as broken.", "known_errors": ["r²SCAN+rVV10's bare surface energies, as means over Wulff shapes, against 17 measured on oxides, nearly all by calorimetry on powders: 28% off on average (our mark is 25%), and 7 are too large in size; the changes between them are 79% off (mark 50%), and 37 of 49 go the right way. This missed our marks. The measurements disagree too: monoclinic ZrO2 has 3.45 J/m² by its heat of solution (Radha et al., 2009), and 1.93 by that of adsorbing water (Drazin and Castro, 2015).", "r²SCAN+rVV10's shifts of the outer atoms, against 18 from diffraction on TiO2, Al2O3, MgO and ZnO: 64% off on average (our mark is 40%), and 12 are too large in size; 16 of 18 have the right sign. This missed our marks.", "The crystals' ionisation energies in HSE06, one-shot or self-consistent, against 9 from photoemission on oxides and GaN: 7% off on average (our mark is 10%), and 3 are too large in size; the changes between them are 71% off (mark 50%), and 24 of 27 go the right way. This missed our marks.", "A search with twice the effort, from another seed, found a lower form, by over 0.02 J/m², in 0 of 40 bare films that keep their phase. The largest gain was 0.00 J/m², or 0% of their mean surface energy.", "The records give the forms so found, but a film with no such start may have missed as much.", "In PBEsol, Quantum ESPRESSO's energies for each area differ from VASP's by 1.1% on average, in 82 of our bare films.", "On average over the 306 of our bare Hf0.5Zr0.5O2 films that had both, one-shot HSE06 differs from self-consistent HSE06 by 0.2% in the energy for each area, +0.05 eV (+0.6%) in the ionisation energy and +0.13 eV (+2.4%) in the gap."], "thickness_at_the_crystal's_density_nm": 0.56, "r²SCAN+rVV10_phase": "Of the 28 bonds that its middle has as cut, it has broken 0, and it has made 0 new. As vectors they lie 0.26 Å from the crystal's. The coordination there is 5.5. So it keeps its phase.", "energies": {"about": "The film's energy over that of its crystal, for the area of its two faces, so it's their mean.", "surface_energy_J_per_m2": {"r²SCAN+rVV10": 1.598, "r²SCAN": 1.381, "PBEsol": 1.312, "LDA": 1.553, "one-shot HSE06": 1.271, "HSE06": 1.269, "spread_as_percent_of_the_main_value": 21}, "the_compound's_usual_phase": "monoclinic (P2₁/c)", "the_film's_energy_over_that_phase's_crystal_meV_per_cation": {"r²SCAN+rVV10": 1221.2, "r²SCAN": 1055.9, "PBEsol": 1002.9, "LDA": 1186.7, "one-shot HSE06": 971.4, "HSE06": 969.6}}, "r²SCAN+rVV10_stress": {"about": "The film's stress beyond its crystal's, as the mean of its two faces. It's positive where a face would shrink, and x is along the cell's first axis.", "surface_stress_N_per_m": {"xx": 4.51, "yy": 2.68, "xy": -1.19}}, "levels_eV": {"the_top's_vacuum_over_the_bottom's": {"r²SCAN+rVV10": 0.02, "r²SCAN": 0.02, "PBEsol": 0.02, "LDA": 0.02, "HSE06": 0.02}, "about_the_edges": "Against the vacuum beside each face. The film's own edges are its last filled and first empty levels, wherever in the film they lie. The crystal's edges are those of the bulk, placed by the mean potential at the middle layers' cations, so they leave out surface states and confinement.", "the_film's_own_edges": {"r²SCAN+rVV10": {"top": {"ionisation_energy": 7.13, "electron_affinity": 2.71}, "bottom": {"ionisation_energy": 7.11, "electron_affinity": 2.69}, "gap": 4.42}, "one-shot HSE06": {"top": {"ionisation_energy": 7.88, "electron_affinity": 2.25}, "bottom": {"ionisation_energy": 7.86, "electron_affinity": 2.23}, "gap": 5.63}, "HSE06": {"top": {"ionisation_energy": 7.83, "electron_affinity": 2.32}, "bottom": {"ionisation_energy": 7.81, "electron_affinity": 2.31}, "gap": 5.51}}, "the_crystal's_edges": {"r²SCAN+rVV10": {"top": {"ionisation_energy": 7.27, "electron_affinity": 3.01}, "bottom": {"ionisation_energy": 7.25, "electron_affinity": 2.98}, "gap": 4.27}, "one-shot HSE06": {"top": {"ionisation_energy": 8.01, "electron_affinity": 2.57}, "bottom": {"ionisation_energy": 7.99, "electron_affinity": 2.54}, "gap": 5.45}, "HSE06": {"top": {"ionisation_energy": 7.98, "electron_affinity": 2.63}, "bottom": {"ionisation_energy": 7.96, "electron_affinity": 2.61}, "gap": 5.35}}}, "r²SCAN+rVV10_structure": {"about": "Coordinations are Hoppe's effective ones, with their weighted bond lengths. An anion's charge is Bader's, with its hydrogens'. A face's anions are those down to 1.2 Å under its outer layer of cations.", "space_group_within_0.05_A": "P1", "its_cut_leaves_two_like_faces": true, "the_crystal": {"coordination": 6.7, "bond_A": 2.134, "bader_charge_e": 2.66, "anions": ["4 O on 3 cations at 2.09 Å, -1.31 e", "4 O on 4 cations at 2.20 Å, -1.36 e"]}, "layers_of_cations_from_the_top": {"coordination": [5.5, 5.5], "bond_A": [2.106, 2.103], "bader_charge_e": [2.63, 2.62]}, "spacings_between_them_A": [2.789], "their_changes_from_the_crystal's_percent": [-1.2], "each_face's_anions_and_any_foreign_ones_inside": {"top": ["2 O on 2 cations at 2.00 Å, -1.27 e", "4 O on 3 cations at 2.14 Å, -1.33 e", "2 O on 4 cations at 2.20 Å, -1.34 e"], "bottom": ["2 O on 2 cations at 2.00 Å, -1.26 e", "4 O on 3 cations at 2.14 Å, -1.33 e", "2 O on 4 cations at 2.21 Å, -1.33 e"]}, "cell_A": [[7.295, 0.0, 0.0], [-3.13, 6.715, 0.0], [0.0, 0.0, 19.0]], "fractional_positions": {"O": "0.4326 0.2288 0.6309; 0.0661 0.3198 0.6164; 0.6167 0.9352 0.6149; 0.0451 0.8224 0.6051; 0.2679 0.6533 0.5480; 0.6713 0.5270 0.5427; 0.2078 0.1345 0.5207; 0.8351 0.2309 0.5150; 0.8209 0.8905 0.4833; 0.4430 0.9859 0.4804; 0.9800 0.5975 0.4569; 0.3793 0.4730 0.4540; 0.6048 0.3075 0.3955; 0.5800 0.7959 0.3846; 0.0330 0.1873 0.3823; 0.2245 0.8933 0.3691", "Hf": "0.3627 0.9682 0.5847; 0.8943 0.0215 0.5780; 0.6938 0.6062 0.4391; 0.2960 0.7181 0.4337", "Zr": "0.3546 0.4024 0.5693; 0.9531 0.5144 0.5619; 0.7567 0.0999 0.4199; 0.2856 0.1515 0.4141"}}, "run_times": ["a crystal's r²SCAN+rVV10 relaxation in VASP, with steps from PET-MAD, 5 runs (12 to 24 atoms): 246 to 776 s each on 16 vCPUs (AMD EPYC, Intel Xeon).", "a search of the faces with the learned potential PET-MAD, 2 runs (24 atoms): 160 to 395 s each on 16 vCPUs (AMD EPYC, Intel Xeon).", "a film's r²SCAN+rVV10 relaxation in VASP, with steps from PET-MAD (24 atoms): 173 s on 16 vCPUs (AMD EPYC).", "a film's single points in VASP, in r²SCAN+rVV10, r²SCAN, PBEsol and the LDA, with Bader's charges by critic2 (24 atoms): 290 s on 16 vCPUs (AMD EPYC).", "a film's one-shot HSE06 single point in VASP, after one in r²SCAN+rVV10 (24 atoms): 349 s on 16 vCPUs (AMD EPYC).", "a film's HSE06 single point in VASP, after one in r²SCAN+rVV10 (24 atoms): 1,485 s on 16 vCPUs (AMD EPYC).", "a crystal's single points in VASP, in r²SCAN+rVV10, r²SCAN, PBEsol and the LDA, with Bader's charges by critic2 (12 atoms): 268 s on 8 vCPUs (AMD EPYC).", "a crystal's one-shot HSE06 single point in VASP, after one in r²SCAN+rVV10, 2 runs (12 atoms): 210 to 264 s each on 8 vCPUs (AMD EPYC).", "a crystal's HSE06 single point in VASP, after one in r²SCAN+rVV10, 2 runs (12 atoms): 929 to 1,086 s each on 32 vCPUs (AMD EPYC).", "a crystal's single points in VASP, in r²SCAN+rVV10, r²SCAN, PBEsol and the LDA, with Bader's charges by critic2 (12 atoms): 322 s on 16 vCPUs (AMD EPYC)."]}